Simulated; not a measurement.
{"subject": "cubic SrTiO₃ with Nb on 6.25% of the Ti sites (1.0×10²¹ cm⁻³)", "series": ["Dopants on 6.25% of the Ti sites of cubic SrTiO₃ (1.0×10²¹ cm⁻³)", "Nb on Ti in cubic SrTiO₃"], "host": {"name": "cubic SrTiO₃", "space_group": "Pm-3m", "conventional_vectors_ang": {"a": [3.907, 0.0, 0.0], "b": [0.0, 3.907, 0.0], "c": [0.0, 0.0, 3.907]}, "about": "Its lattice was relaxed beforehand in our DFT code, with r²SCAN. It's kept cubic, as at room temperature, though its octahedra would turn at 0 K.", "conduction_edge_at": "Γ", "valence_edge_at": "R"}, "cell": {"about": "One neutral dopant in a periodic cell with the undoped lattice, so the dopants form an ordered array, all of them substitutional, with no pairs, clusters or compensating defects. It doesn't show whether so much can be dissolved, or how much of it would be active in a real sample. In particular, one neutral dopant can't form a negative DX centre by taking another's electron.", "formula": "Sr16Ti15O48Nb", "nearest_dopants_apart_ang": 11.1, "vectors_ang": [[0.0, 7.813, 7.813], [7.813, 0.0, 7.813], [7.813, 7.813, 0.0]]}, "structure": {"method": "r²SCAN in VASP 6.6.1 (our patched build), on a k-mesh of 3×3×3, through Γ, with our own optimiser. PBEsol first relaxed 6 starts with no symmetry in a cell of 80 atoms: the dopant on its site, with its neighbours moved out or in, with a bond broken in either of two ways, and shaken. r²SCAN then relaxed the lowest few there, each with the symmetry that it nearly had, and the best once more with no symmetry and a bond stretched. A form with less symmetry is taken only if it's lower by about 0.03 eV. In r²SCAN, a dopant whose valence differs from the replaced atom's began with a moment, and unless one is given lost it, or was lower without it. A hybrid's own relaxation, which wasn't run, might trap a carrier that this leaves free.", "site": "Ti site, beside 6 O", "point_group": "m-3m", "keeps_the_site's_symmetry": true, "dopant's_move_ang": 0.0, "bonds_ang": ["O 1.965", "O 1.965", "O 1.965", "O 1.965", "O 1.965", "O 1.965"], "the_replaced_atom's_bonds_ang": ["O 1.953", "O 1.953", "O 1.953", "O 1.953", "O 1.953", "O 1.953"], "atoms_near_the_dopant_ang": ["Nb 0.000 0.000 0.000", "O -1.965 0.000 0.000", "O 0.000 -1.965 0.000", "O 0.000 0.000 -1.965", "O 0.000 0.000 1.965", "O 0.000 1.965 0.000", "O 1.965 0.000 0.000", "Sr -1.981 -1.981 -1.981", "Sr 1.981 1.981 -1.981", "Sr 1.981 -1.981 1.981", "Sr 1.981 1.981 1.981", "Sr -1.981 -1.981 1.981", "Sr -1.981 1.981 -1.981", "Sr -1.981 1.981 1.981", "Sr 1.981 -1.981 -1.981", "Ti 0.000 0.000 3.946", "Ti 0.000 3.946 0.000", "Ti -3.946 0.000 0.000", "Ti 3.946 0.000 0.000", "Ti 0.000 -3.946 0.000", "Ti 0.000 0.000 -3.946"], "notes": ["Some starts went lower by distorting the host throughout the cell, and those forms weren't taken."]}, "lattice_strain": {"method": "r²SCAN in VASP 6.6.1 (our patched build): the doped cell's stress, less the undoped cell's and corrected for the plane waves' cutoff and the forces left on its atoms, over the host's stiffness. This is the strain that would free the cell, to first order, averaged over the dopant's orientations. It includes the free carriers' own effect. The bands below are at the undoped lattice, and the gap's further change is the undoped host's under this strain, in r²SCAN.", "known_error": "Against measured lattices, for 17 dopants in Si, Ge, diamond, GaAs, GaSb and two oxides, the median error in the strain over the dopants' density was 0.25 Å³, or 9%, with every sign right, which passed our check. In those oxides, Nb's in SrTiO₃ was 1% too large, and Sn's in In₂O₃ 37% too small. It has no layered host.", "mean_linear_strain_percent": 0.221, "linear_strain_over_the_dopants'_density_ang3": 2.1, "gap's_further_change_eV": -0.015}, "bands": {"method": "Each method is a self-consistent run in VASP 6.6.1 (our patched build) on the structure above, with a Gaussian smearing of 0.08 eV and no spin–orbit coupling. Our own script unfolds its orbitals by projecting them on the host's Bloch states. A doped cell's band edge is where most of the weight of the host's edge state has gone, so the dopant's own states may lie in the gap beyond it. Where the dopant splits degenerate states, an edge or valley is the mean of those that fold onto one k-point of the cell. Changes are from the same cell with no dopant, and an edge's own shift is against the mean potential at the cores of the host's atoms beyond the dopant's neighbours. A share on an atom is that of the weight within all the atoms' spheres. Carriers count as free where over half of their orbital (or 35%, if that gives a whole number of them) lies on the host's few states nearest the edge, or nearly all on its nearest dozen, and the edge itself holds some. Two filled orbitals that share one such state evenly count as one. The plane waves reach 430 eV, with the PAW files Nb_sv, O_GW, Sr_sv and Ti_sv. The undoped host's Fermi surface for that many carriers comes from fine k-meshes of its primitive cell, in the same method, at 0 K, and gives the rigid bands' values. The unfolded band's shift and slope at 4 pairs of k-points then give the values with the dopant, and those with the same carriers in a uniform background in its place. Those points lie away from the array's Bragg planes, on HSE06's surface for the nearest of 0.5, 1, 2 or 3 carriers in the cell. An ordered array also slows an orbital just by mixing in the host's states that it folds nearby, as a random alloy wouldn't. So the slope is divided by that which the same mixture of up to 14 of the nearest would have in the rigid bands. The Fermi level and the edges keep the array's repulsion between those states, except among nearly level ones, whose mean is taken. The optical mass is ne²/ε₀ωp², with ωp unscreened, so a measured plasma edge lies lower by about √ε∞. It has no enhancement by phonons. None of these functionals has the carriers' dynamical screening, which narrows a real doped crystal's gap, and only the hybrid has part of their exchange. The array folds host states near the conduction edge onto each other, and the dopant's self-consistent potential mixes them. The scattering potential is the root-mean-square matrix element between those that first become nearly level, about 0.09 eV from the edge and 0.80 Å⁻¹ apart, times the cell's volume. Where a second band is nearly level at the same wavevector, the mean includes the element with it too, which may be zero by symmetry. In the Born approximation the rate of scattering between them goes as its square. It isn't a mobility, and says nothing of scattering between other states. It's left out where the dopant mixes them strongly with further levels. Levels are from the doped cell's valence edge, and their ranges are over the k-points that were run. The dopant's own are the states with over a quarter of their weight on it, within the energies that were looked at.", "known_error": "The masses missed our check against measured plasma energies: for 10 pairs of host and dopant, HSE06's median error was 32%, and the meta-GGAs' 19 to 34%. In HSE06, Mo in In₂O₃ got no mass, and counts as a miss. P in Ge was within 1%, Sn in In₂O₃ about 10% too light, C in GaAs 45% too heavy, and Nb in SrTiO₃ 65% too light. Two labs' masses for Al in ZnO themselves differ by a factor of 1.8. The rise of the absorption edge, or of the Fermi level over the valence edge, missed our check: for 10 donors in oxides and GaN, HSE06's was always above the measured one, by a median of 0.24 eV, or 82%, and the meta-GGAs' by 0.23 to 0.29 eV. It had the right order in 39 of the 41 pairs of one lab's samples that differ by over 0.05 eV. The gap's narrowing by carriers missed our check: for Si in β-Ga₂O₃ and Zn in GaAs, HSE06 gave only about 12% of that inferred from measurements, and the meta-GGAs about 5%. In our tests on F in ZnO and Al in Si, a cutoff of 620 eV with finer grids moved the meta-GGAs' change of gap, Fermi level and mass by at most 1%. For Al in 54 atoms of Si, a finer k-mesh moved HSE06's by 3%, 1% and under 1%. The array's shape matters. For 147 dopants in two shapes of cell, scaled to one concentration, r²SCAN's change of gap differed by a median of 0.012 eV (28% of it), and for one in ten by over 0.04 eV, or more than its own size. Between two shapes of cell, for 120 donors and acceptors in r²SCAN, the dopant's effect on the Fermi level differed by a median of 0.006 eV (2% of its depth), and for one in ten by over 0.04 eV (9%). Its effect on the mass differed by under 4% of the mass for nine in ten.", "HSE06, a screened hybrid": {"k_mesh": "2×2×2, through Γ", "spin": "It was run without spin.", "outcome": "Each dopant gives 1 free electron to the host's conduction band, or 1.0×10²¹ cm⁻³.", "undoped_gap_eV": 3.306, "gap_change_eV": 0.051, "conduction_edge": {"shift_eV": -0.021, "weight_kept_percent": 97, "on_the_dopant_percent": 7.1}, "valence_edge": {"shift_eV": -0.072, "weight_kept_percent": 100, "on_the_dopant_percent": 0.0}, "free_electrons": {"with_the_dopant": {"fermi_level_above_the_conduction_edge_eV": 0.186, "fermi_level_above_the_valence_edge_eV": 3.543, "optical_mass_in_electron_masses": 0.658, "unscreened_plasma_energy_eV": 1.48}, "undoped_in_a_uniform_background": {"gap_change_eV": 0.056, "fermi_level_above_the_conduction_edge_eV": 0.178, "optical_mass_in_electron_masses": 0.678, "unscreened_plasma_energy_eV": 1.46}, "undoped_with_rigid_bands": {"fermi_level_above_the_conduction_edge_eV": 0.167, "optical_mass_in_electron_masses": 0.688, "unscreened_plasma_energy_eV": 1.45, "states_at_the_fermi_level_per_eV_cm3": 1.1e+22}}, "band_at_the_fermi_surface": {"slope_over_the_undoped_band's": 1.05, "at_each_pair_of_k_points": [1.03, 1.05, 1.05, 1.05], "with_only_the_seven_nearest_put_down_to_the_array": 1.05, "with_the_array's_own_slowing": 1.04, "weight_kept_percent": 96, "on_the_dopant_percent": 5.7, "mostly_in_its_shell": "d", "on_the_replaced_atom_when_undoped_percent": 6.1}, "scattering_potential_for_electrons_eV_ang3": 34.0, "dopant's_own_levels": [{"shell": "d", "lies": "in the conduction band", "mean_eV": 6.04, "range_eV": [6.04, 6.04], "filled_percent": 0, "on_the_dopant_percent": 34}], "energies_looked_at_eV": [-1.1, 6.9]}, "r²SCAN, a meta-GGA": {"k_mesh": "6×6×6, through Γ", "spin": "It was run without spin.", "outcome": "Each dopant gives 1 free electron to the host's conduction band, or 1.0×10²¹ cm⁻³.", "undoped_gap_eV": 2.279, "gap_change_eV": 0.093, "conduction_edge": {"shift_eV": 0.023, "weight_kept_percent": 98, "on_the_dopant_percent": 6.2}, "valence_edge": {"shift_eV": -0.07, "weight_kept_percent": 100, "on_the_dopant_percent": 0.0, "split_between": [{"shift_eV": -0.172, "weight_percent": 10}, {"shift_eV": -0.059, "weight_percent": 90}]}, "free_electrons": {"with_the_dopant": {"fermi_level_above_the_conduction_edge_eV": 0.159, "fermi_level_above_the_valence_edge_eV": 2.532, "optical_mass_in_electron_masses": 0.714, "unscreened_plasma_energy_eV": 1.42}, "undoped_in_a_uniform_background": {"gap_change_eV": 0.088, "fermi_level_above_the_conduction_edge_eV": 0.153, "optical_mass_in_electron_masses": 0.736, "unscreened_plasma_energy_eV": 1.4}, "undoped_with_rigid_bands": {"fermi_level_above_the_conduction_edge_eV": 0.151, "optical_mass_in_electron_masses": 0.732, "unscreened_plasma_energy_eV": 1.4, "states_at_the_fermi_level_per_eV_cm3": 1.3e+22}, "rigid_bands'_change_with_spin_orbit_coupling": {"fermi_level's_depth_eV": 0.01, "optical_mass_percent": 2}}, "band_at_the_fermi_surface": {"slope_over_the_undoped_band's": 1.03, "at_each_pair_of_k_points": [1.02, 1.03, 1.03, 1.03], "with_only_the_seven_nearest_put_down_to_the_array": 1.02, "with_the_array's_own_slowing": 1.02, "weight_kept_percent": 97, "on_the_dopant_percent": 5.0, "mostly_in_its_shell": "d", "on_the_replaced_atom_when_undoped_percent": 6.1}, "scattering_potential_for_electrons_eV_ang3": 23.0, "dopant's_own_levels": [{"shell": "d", "lies": "in the conduction band", "mean_eV": 4.82, "range_eV": [4.8, 4.84], "filled_percent": 0, "on_the_dopant_percent": 32}], "energies_looked_at_eV": [-1.0, 5.7]}, "TASK, a meta-GGA made for band gaps": {"k_mesh": "6×6×6, through Γ", "spin": "It was run without spin.", "outcome": "Each dopant gives 1 free electron to the host's conduction band, or 1.0×10²¹ cm⁻³.", "undoped_gap_eV": 2.707, "gap_change_eV": 0.108, "conduction_edge": {"shift_eV": 0.031, "weight_kept_percent": 97, "on_the_dopant_percent": 6.5}, "valence_edge": {"shift_eV": -0.076, "weight_kept_percent": 99, "on_the_dopant_percent": 0.0, "split_between": [{"shift_eV": -0.174, "weight_percent": 13}, {"shift_eV": -0.062, "weight_percent": 87}]}, "free_electrons": {"with_the_dopant": {"fermi_level_above_the_conduction_edge_eV": 0.146, "fermi_level_above_the_valence_edge_eV": 2.96, "optical_mass_in_electron_masses": 0.734, "unscreened_plasma_energy_eV": 1.4}, "undoped_in_a_uniform_background": {"gap_change_eV": 0.101, "fermi_level_above_the_conduction_edge_eV": 0.14, "optical_mass_in_electron_masses": 0.759, "unscreened_plasma_energy_eV": 1.38}, "undoped_with_rigid_bands": {"fermi_level_above_the_conduction_edge_eV": 0.137, "optical_mass_in_electron_masses": 0.757, "unscreened_plasma_energy_eV": 1.38, "states_at_the_fermi_level_per_eV_cm3": 1.5e+22}}, "band_at_the_fermi_surface": {"slope_over_the_undoped_band's": 1.03, "at_each_pair_of_k_points": [1.02, 1.03, 1.03, 1.03], "with_only_the_seven_nearest_put_down_to_the_array": 1.03, "with_the_array's_own_slowing": 1.03, "weight_kept_percent": 96, "on_the_dopant_percent": 5.1, "mostly_in_its_shell": "d", "on_the_replaced_atom_when_undoped_percent": 6.1}, "scattering_potential_for_electrons_eV_ang3": 23.0, "dopant's_own_levels": [{"shell": "d", "lies": "in the conduction band", "mean_eV": 5.25, "range_eV": [5.23, 5.3], "filled_percent": 0, "on_the_dopant_percent": 33}], "energies_looked_at_eV": [-1.1, 6.1]}, "LAK, a meta-GGA made for gaps and bonding": {"k_mesh": "6×6×6, through Γ", "spin": "It was run without spin.", "outcome": "Each dopant gives 1 free electron to the host's conduction band, or 1.0×10²¹ cm⁻³.", "undoped_gap_eV": 2.494, "gap_change_eV": 0.091, "conduction_edge": {"shift_eV": 0.02, "weight_kept_percent": 98, "on_the_dopant_percent": 6.6}, "valence_edge": {"shift_eV": -0.071, "weight_kept_percent": 99, "on_the_dopant_percent": 0.0, "split_between": [{"shift_eV": -0.173, "weight_percent": 9}, {"shift_eV": -0.06, "weight_percent": 90}]}, "free_electrons": {"with_the_dopant": {"fermi_level_above_the_conduction_edge_eV": 0.156, "fermi_level_above_the_valence_edge_eV": 2.741, "optical_mass_in_electron_masses": 0.744, "unscreened_plasma_energy_eV": 1.39}, "undoped_in_a_uniform_background": {"gap_change_eV": 0.09, "fermi_level_above_the_conduction_edge_eV": 0.149, "optical_mass_in_electron_masses": 0.768, "unscreened_plasma_energy_eV": 1.37}, "undoped_with_rigid_bands": {"fermi_level_above_the_conduction_edge_eV": 0.147, "optical_mass_in_electron_masses": 0.765, "unscreened_plasma_energy_eV": 1.37, "states_at_the_fermi_level_per_eV_cm3": 1.3e+22}}, "band_at_the_fermi_surface": {"slope_over_the_undoped_band's": 1.03, "at_each_pair_of_k_points": [1.01, 1.03, 1.03, 1.03], "with_only_the_seven_nearest_put_down_to_the_array": 1.03, "with_the_array's_own_slowing": 1.02, "weight_kept_percent": 96, "on_the_dopant_percent": 5.3, "mostly_in_its_shell": "d", "on_the_replaced_atom_when_undoped_percent": 6.1}, "scattering_potential_for_electrons_eV_ang3": 25.0}, "agreement": "The methods agree on the number of free carriers. At the undoped lattice the gap widens in HSE06, r²SCAN, TASK and LAK. Against the rigid bands', the optical mass changes by no more than 8% in HSE06, r²SCAN, TASK and LAK."}, "run_times": ["PBEsol relaxation of a doped cell in VASP, 7 runs (80 atoms): 612 to 2,227 s each on 16 vCPUs (AMD EPYC).", "r²SCAN relaxation of a doped cell in VASP, 5 runs (80 atoms): 721 to 4,011 s each on 32 vCPUs (AMD EPYC).", "r²SCAN bands of the doped cell in VASP (80 atoms): 1,619 s on 32 vCPUs (AMD EPYC).", "r²SCAN stress of the doped cell in VASP (80 atoms): 2,645 s on 32 vCPUs (AMD EPYC).", "r²SCAN stress of the undoped cell in VASP (80 atoms): 1,286 s on 32 vCPUs (AMD EPYC).", "r²SCAN bands of the undoped cell in VASP (80 atoms): 695 s on 32 vCPUs (AMD EPYC).", "r²SCAN bands of the undoped cell with carriers in a uniform background in VASP (80 atoms): 1,858 s on 32 vCPUs (AMD EPYC).", "TASK bands of the doped cell in VASP (80 atoms): 2,135 s on 32 vCPUs (AMD EPYC).", "TASK bands of the undoped cell in VASP (80 atoms): 1,466 s on 32 vCPUs (Intel Xeon).", "TASK bands of the undoped cell with carriers in a uniform background in VASP (80 atoms): 1,407 s on 32 vCPUs (Intel Xeon).", "LAK bands of the doped cell in VASP (80 atoms): 1,200 s on 32 vCPUs (AMD EPYC).", "LAK bands of the undoped cell in VASP (80 atoms): 1,266 s on 32 vCPUs (AMD EPYC).", "LAK bands of the undoped cell with carriers in a uniform background in VASP (80 atoms): 1,211 s on 32 vCPUs (AMD EPYC).", "HSE06 bands of the doped cell in VASP (80 atoms): 9,693 s on 32 vCPUs (AMD EPYC).", "HSE06 bands of the undoped cell in VASP (80 atoms): 11,108 s on 32 vCPUs (AMD EPYC).", "HSE06 bands of the undoped cell with carriers in a uniform background in VASP (80 atoms): 12,364 s on 32 vCPUs (AMD EPYC)."]}